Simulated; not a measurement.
{"formula": "CrSbSe2", "space_group": "R-3m", "property": "plasma frequency and Fermi velocity", "method": {"name": "r²SCAN", "program": "The DFT code and BoltzTraP2 26.3.1", "known_error": "In our tests on 28 metals, its plasma frequencies missed the measured ones by 13% in the median and were mostly too high, most of all in the magnets Fe and FeSn, at 1.7 and 2.6 times the measured."}, "notes": ["BoltzTraP2 interpolated the bands from 299 irreducible k-points. The sums over the Fermi surface are at 300 K, without spin–orbit coupling. The plasma frequency is Drude's, unscreened. All electrons are taken to have one mean free path λ, which isn't calculated. Correlations that make electrons heavier are left out.", "These are the figures of the magnetic order that is given, and can change much with that order.", "The remaining notes are on the crystal's structure and ground state.", "Without a U, r²SCAN can turn an insulating sulfide or selenide with moments into a metal, as r²SCAN did GaV₄S₈ in our tests, though most such metals had no gap in HSE06 either.", "r²SCAN can give a metal moments that are too large, or that the real one lacks, and can choose the wrong order."], "caution": "The crystal's structure or ground state is in some doubt; see the notes after the results.", "structure": {"cell": {"a": 3.62, "c": 25.3}, "sites": [["Cr", "3a", 0, 0, 0], ["Sb", "3b", 0, 0, 0.5], ["Se", "6c", 0, 0, 0.388]], "relaxed_in": "r²SCAN", "starting_structure": "a calculated one from the Alexandria database"}, "values": {"plasma_frequency_eV": 4.43, "rms_fermi_velocity_1e5_m_per_s": 10.3, "resistivity_times_mean_free_path_1e-16_ohm_m2": 25.9, "lowest_plasma_frequency_eV": 1.4, "highest_plasma_frequency_eV": 5.34, "resistivity_times_mean_free_path_along_best_axis_1e-16_ohm_m2": 17.9, "resistivity_times_mean_free_path_along_worst_axis_1e-16_ohm_m2": 242}, "ground_state": {"method": "r²SCAN", "program": "dft", "energy_above_hull_meV_per_atom": 91, "magnetic_order": "antiferromagnetic", "kind_of_order_is_decided_in_this_method": false}, "notes_on_the_results": {"notes": ["The plasma frequency is 5.34 eV in the ab plane and 1.40 along c, with a root mean square of 4.43. On their own k-mesh, these sums have 0.17 states per eV and atom at the Fermi level.", "The resistivity times λ is 17.9 × 10⁻¹⁶ Ω m² in the ab plane and 242 along c, with a harmonic mean of 25.9.", "The remaining notes are on the crystal's structure and ground state.", "The magnetic order is undecided, since the lowest states are too close to rank with confidence."]}, "run_times": {"this_property": ["r²SCAN single point with band energies, 5 runs (8 atoms, 1,600 k-points, spin-polarised): from 21 s (bands at 44 k-points) to 41 s (bands at 320 k-points) on 16 vCPUs (AMD EPYC), summing to 2.5 min.", "BoltzTraP2, band interpolation and Boltzmann transport, 3 runs (8 atoms, 16 bands): from 11 s (132 irreducible k-points) to 14 s (299 irreducible k-points) on 4 vCPUs (Intel Xeon), summing to 38 s.", "Together these used 43 vCPU-minutes."]}}